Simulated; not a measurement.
{"series": "Permittivity and gap: a (100) superlattice of rutile TiO₂ and another oxide, with 1 and 3 planes of cations in turn, stress-free", "what_changes": "that oxide", "about": "These values are gathered from the members' own records, and the series may have further members that aren't given here. A pair of members is compared in the methods that have both. The methods disagree on it if two put it in opposite orders, each by more than any stated margin, and it's otherwise too close to tell if one is within that margin. Signs are counted likewise. A percentage is null where the mean size is within the margin. Agreement between methods doesn't show that they're right.", "quantities": [{"quantity": "1000 over the static permittivity normal to the layers", "methods_and_checks": ["DFT in VASP at 0 K, in small ordered cells, from structures that the learned potential PET-MAD proposed. Each functional has its own relaxations. A ferroelectric cell's permittivity is that of one frozen domain. So a dopant or strain that makes it more polar can lower it here, and yet raise it at room temperature, by bringing the Curie point nearer. No such permittivity has a check against measurements. Of the checks against measurements that bear on such cells, r²SCAN+rVV10 passed 1 and missed 2, as the members' records say. None was of a superlattice. Undoped rutile TiO₂ is much too soft here. Its permittivity in r²SCAN+rVV10 is about 270 along a and 440 along c, against a measured 90 and 167 at room temperature, and 115 and 251 at 4 K (Samara and Peercy). So it probably turns polar too readily with strain or dopants. In PBEsol even the stress-free crystal distorts, by its vibration at (½, ½, ¼), which the real one doesn't."], "members": [{"member": "GeO₂", "r²SCAN+rVV10": 53.7, "PBEsol": 47.5, "LDA": 53.0}, {"member": "HfO₂", "note": "By formal charges, its ions' shifts give a polarisation in µC/cm² of 12.1 in r²SCAN+rVV10, 13 in PBEsol and 11.9 in the LDA.", "r²SCAN+rVV10": 35.8, "PBEsol": 33.3, "LDA": 34.3}, {"member": "SiO₂", "r²SCAN+rVV10": 63.4, "PBEsol": 61.1, "LDA": 65.1}, {"member": "SnO₂", "note": "By formal charges, its ions' shifts give a polarisation in µC/cm² of 8.3 in r²SCAN+rVV10, 9.4 in PBEsol and 8.1 in the LDA.", "r²SCAN+rVV10": 66.3, "PBEsol": 61.8, "LDA": 64.3}, {"member": "ZrO₂", "note": "By formal charges, its ions' shifts give a polarisation in µC/cm² of 13.6 in r²SCAN+rVV10, 14.1 in PBEsol and 13.1 in the LDA. Its own record lists a doubt.", "r²SCAN+rVV10": 27.3, "PBEsol": 25.3, "LDA": 27.7}], "agreement": {"margin": 0.6, "all methods": {"on_each_member's_sign": {"agree": 5, "disagree": 0}, "on_each_pair's_order": {"agree": 9, "disagree": 1}}, "PBEsol against r²SCAN+rVV10": {"on_each_member's_sign": {"agree": 5, "disagree": 0}, "on_each_pair's_order": {"agree": 10, "disagree": 0}, "mean_difference": -3.5, "mean_absolute_difference_as_percent_of_the_mean_size": 7.1, "mean_absolute_difference_in_changes_between_members_as_percent_of_their_mean_size": 10.0}, "LDA against r²SCAN+rVV10": {"on_each_member's_sign": {"agree": 5, "disagree": 0}, "on_each_pair's_order": {"agree": 9, "disagree": 1}, "mean_difference": -0.42, "mean_absolute_difference_as_percent_of_the_mean_size": 2.6, "mean_absolute_difference_in_changes_between_members_as_percent_of_their_mean_size": 8.8}}}, {"quantity": "1000 over the mean static permittivity", "methods_and_checks": ["DFT in VASP at 0 K, in small ordered cells, from structures that the learned potential PET-MAD proposed. Each functional has its own relaxations. A ferroelectric cell's permittivity is that of one frozen domain. So a dopant or strain that makes it more polar can lower it here, and yet raise it at room temperature, by bringing the Curie point nearer. No such permittivity has a check against measurements. Of the checks against measurements that bear on such cells, r²SCAN+rVV10 passed 1 and missed 2, as the members' records say. None was of a superlattice. Undoped rutile TiO₂ is much too soft here. Its permittivity in r²SCAN+rVV10 is about 270 along a and 440 along c, against a measured 90 and 167 at room temperature, and 115 and 251 at 4 K (Samara and Peercy). So it probably turns polar too readily with strain or dopants. In PBEsol even the stress-free crystal distorts, by its vibration at (½, ½, ¼), which the real one doesn't."], "members": [{"member": "GeO₂", "r²SCAN+rVV10": 32.9, "PBEsol": 22.5, "LDA": 30.1}, {"member": "HfO₂", "note": "By formal charges, its ions' shifts give a polarisation in µC/cm² of 12.1 in r²SCAN+rVV10, 13 in PBEsol and 11.9 in the LDA.", "r²SCAN+rVV10": 36.3, "PBEsol": 34.0, "LDA": 34.8}, {"member": "SiO₂", "r²SCAN+rVV10": 30.5, "PBEsol": 15.4, "LDA": 23.6}, {"member": "SnO₂", "note": "By formal charges, its ions' shifts give a polarisation in µC/cm² of 8.3 in r²SCAN+rVV10, 9.4 in PBEsol and 8.1 in the LDA.", "r²SCAN+rVV10": 57.6, "PBEsol": 57.7, "LDA": 55.5}, {"member": "ZrO₂", "note": "By formal charges, its ions' shifts give a polarisation in µC/cm² of 13.6 in r²SCAN+rVV10, 14.1 in PBEsol and 13.1 in the LDA. Its own record lists a doubt.", "r²SCAN+rVV10": 28.6, "PBEsol": 26.7, "LDA": 29.0}], "agreement": {"margin": 0.6, "all methods": {"on_each_member's_sign": {"agree": 5, "disagree": 0}, "on_each_pair's_order": {"agree": 8, "disagree": 2}}, "PBEsol against r²SCAN+rVV10": {"on_each_member's_sign": {"agree": 5, "disagree": 0}, "on_each_pair's_order": {"agree": 8, "disagree": 2}, "mean_difference": -5.92, "mean_absolute_difference_as_percent_of_the_mean_size": 16.0, "mean_absolute_difference_in_changes_between_members_as_percent_of_their_mean_size": 61.0}, "LDA against r²SCAN+rVV10": {"on_each_member's_sign": {"agree": 5, "disagree": 0}, "on_each_pair's_order": {"agree": 9, "disagree": 1}, "mean_difference": -2.58, "mean_absolute_difference_as_percent_of_the_mean_size": 7.4, "mean_absolute_difference_in_changes_between_members_as_percent_of_their_mean_size": 24.9}}}, {"quantity": "the permittivity between fields of ±1 MV/cm normal to the layers", "methods_and_checks": ["DFT in VASP at 0 K, in small ordered cells, from structures that the learned potential PET-MAD proposed. Each functional has its own relaxations. Of the checks against measurements that bear on such cells, r²SCAN+rVV10 passed none and missed 1, as the members' records say. None was of a superlattice."], "members": [{"member": "GeO₂", "r²SCAN+rVV10": 18.7, "PBEsol": 21.0, "LDA": 18.9}, {"member": "HfO₂", "r²SCAN+rVV10": 27.9, "PBEsol": 30.0, "LDA": 29.2}, {"member": "SiO₂", "r²SCAN+rVV10": 15.8, "PBEsol": 16.4, "LDA": 15.3}, {"member": "SnO₂", "r²SCAN+rVV10": 15.1, "PBEsol": 16.2, "LDA": 15.6}, {"member": "ZrO₂", "note": "Its own record lists a doubt.", "r²SCAN+rVV10": 36.4, "PBEsol": 39.2, "LDA": 36.0}], "agreement": {"margin": 1.1, "all methods": {"on_each_member's_sign": {"agree": 5, "disagree": 0}, "on_each_pair's_order": {"agree": 9, "disagree": 0, "too_close_to_tell": 1}}, "PBEsol against r²SCAN+rVV10": {"on_each_member's_sign": {"agree": 5, "disagree": 0}, "on_each_pair's_order": {"agree": 9, "disagree": 0, "too_close_to_tell": 1}, "mean_difference": 1.78, "mean_absolute_difference_as_percent_of_the_mean_size": 7.8, "mean_absolute_difference_in_changes_between_members_as_percent_of_their_mean_size": 10.2}, "LDA against r²SCAN+rVV10": {"on_each_member's_sign": {"agree": 5, "disagree": 0}, "on_each_pair's_order": {"agree": 9, "disagree": 0, "too_close_to_tell": 1}, "mean_difference": 0.22, "mean_absolute_difference_as_percent_of_the_mean_size": 2.5, "mean_absolute_difference_in_changes_between_members_as_percent_of_their_mean_size": 8.2}}}, {"quantity": "the gap, in eV", "methods_and_checks": ["DFT in VASP at 0 K, in small ordered cells, from structures that the learned potential PET-MAD proposed. Each functional has its own relaxations, but for the hybrids and any G₀W₀, which are on the r²SCAN+rVV10 structures. Of the checks against measurements that bear on such cells, HSE06 passed 1 and missed none, as the members' records say. None was of a superlattice."], "members": [{"member": "GeO₂", "r²SCAN+rVV10": 1.85, "PBEsol": 1.33, "LDA": 1.38, "HSE06": 3.13, "dielectric-dependent hybrid": 3.31}, {"member": "HfO₂", "r²SCAN+rVV10": 3.34, "PBEsol": 2.97, "LDA": 2.91, "HSE06": 4.59, "dielectric-dependent hybrid": 4.79}, {"member": "SiO₂", "r²SCAN+rVV10": 1.58, "PBEsol": 1.19, "LDA": 1.16, "HSE06": 2.82, "dielectric-dependent hybrid": 3.25}, {"member": "SnO₂", "r²SCAN+rVV10": 2.35, "PBEsol": 1.66, "LDA": 1.82, "HSE06": 3.51, "dielectric-dependent hybrid": 3.74}, {"member": "ZrO₂", "note": "Its own record lists a doubt.", "r²SCAN+rVV10": 3.35, "PBEsol": 2.94, "LDA": 2.91, "HSE06": 4.56, "dielectric-dependent hybrid": 4.67}], "agreement": {"margin": 0.02, "all methods": {"on_each_member's_sign": {"agree": 5, "disagree": 0}, "on_each_pair's_order": {"agree": 9, "disagree": 0, "too_close_to_tell": 1}}, "PBEsol against r²SCAN+rVV10": {"on_each_member's_sign": {"agree": 5, "disagree": 0}, "on_each_pair's_order": {"agree": 9, "disagree": 0, "too_close_to_tell": 1}, "mean_difference": -0.476, "mean_absolute_difference_as_percent_of_the_mean_size": 19.1, "mean_absolute_difference_in_changes_between_members_as_percent_of_their_mean_size": 15.3}, "LDA against r²SCAN+rVV10": {"on_each_member's_sign": {"agree": 5, "disagree": 0}, "on_each_pair's_order": {"agree": 9, "disagree": 0, "too_close_to_tell": 1}, "mean_difference": -0.458, "mean_absolute_difference_as_percent_of_the_mean_size": 18.4, "mean_absolute_difference_in_changes_between_members_as_percent_of_their_mean_size": 5.2}, "HSE06 against r²SCAN+rVV10": {"on_each_member's_sign": {"agree": 5, "disagree": 0}, "on_each_pair's_order": {"agree": 9, "disagree": 0, "too_close_to_tell": 1}, "mean_difference": 1.23, "mean_absolute_difference_as_percent_of_the_mean_size": 49.2, "mean_absolute_difference_in_changes_between_members_as_percent_of_their_mean_size": 5.6}, "dielectric-dependent hybrid against r²SCAN+rVV10": {"on_each_member's_sign": {"agree": 5, "disagree": 0}, "on_each_pair's_order": {"agree": 9, "disagree": 0, "too_close_to_tell": 1}, "mean_difference": 1.46, "mean_absolute_difference_as_percent_of_the_mean_size": 58.5, "mean_absolute_difference_in_changes_between_members_as_percent_of_their_mean_size": 15.3}}}]}